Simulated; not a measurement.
{"material": "amorphous SiO₂/largely crystalline HfO₂ with an oxide layer of 50% Sn and 50% W, at 10.9×10¹⁴ cations/cm²", "family": "thinner and thicker dipole layers between amorphous silica and largely crystalline hafnia", "design": {"dopant": "W", "codopant": "Sn", "share": 50, "cations": 12}, "added_cations_1e14_per_cm2": {"Sn": 5.44, "W": 5.44}, "method": "Learned potentials made this structure. NEP89 quenched the two films, and PET-MAD relaxed them, and then, with every mass set to 25 u, melted the middle of the stack at 5000 K, held it at 3200 K for 4.5 ps, cooled it to 1400 K in 9 ps and then to 100 K, and relaxed it. r²SCAN at 500 eV (PAW, Γ point, dipole correction) then relaxed it for up to 12 steps, towards 0.12 eV/Å. Atoms tagged 0 stayed where the potentials put them, and those tagged 2 moved as one body. The undoped stacks' and crystalline oxides' values were calculated beforehand in the DFT code, with the same PAW files. A threshold shift is the vacuum step of a blank, which is the same stack with a layer of HfO₂, less this stack's. The blank's layer has as many cations as this one. What HSE06 adds to the blank is taken from a blank with eight. No cell was tested for whether bonds still join the silica to the hafnia.", "check_against_measurements": "At this dose the method failed its check. With La, Al and Y, mean shifts from the blank were 0.37 V off, where predicting no shift gives 0.29, though the three came out in the measured order. From the stack with no layer, which wasn't the check's zero, they were 0.20 V off. The measured values were interpolated or scaled from other doses, and the other elements and quantities are unchecked at this one. No measured shift was compared for Sn. No measured shift was compared for W.", "limits": "There is no silicon channel, gate metal or fixed charge, and the layer was put at the interface by hand. The potentials have no explicit long-range electrostatics. PET-MAD's energies favour large dipoles more than r²SCAN's do, so it probably exaggerates differences between layers. The slab's free faces can set its gap. The melt's height is fixed by an assumed volume for each oxide, which the added thickness mostly repeats.", "note": "This is one small glass. Its step scatters from glass to glass by 0.6 to 1.2 V, depending on the layer, so only the mean of many is a prediction. A state's shares are as the DFT code divides it among the atoms, and another division would give other shares.", "zero_of_the_shifts": "The blank only adds HfO₂ to HfO₂, which should shift nothing, yet its vacuum step lies 0.41 ± 0.05 V from that of the stack with no layer, for an unknown cause. So the zero of these shifts is unsure by about that much, and those from the blank were mostly more negative than the measured ones.", "threshold_shift_of_all_cells_V": {"mean": -0.424, "standard_error": 0.084, "cells": 115, "mean_from_the_stack_with_no_layer": -0.031}, "r2SCAN": {"vacuum_step_hafnia_less_silica_eV": -1.273, "slab_gap_eV": 2.436, "highest_filled_state_shares": {"O": 0.95, "Si": 0.0, "Hf": 0.05, "Sn": 0.0, "W": 0.0}, "lowest_empty_state_shares": {"O": 0.49, "Si": 0.0, "Hf": 0.04, "Sn": 0.23, "W": 0.24}, "threshold_shift_V": -0.505, "largest_force_left_eV_per_angstrom": 0.139, "dopants": {"Sn": {"effective_coordination_number": 5.17, "oxygen_bond_angstrom": 2.053, "share_of_its_oxygens_on_Si": 0.19, "share_of_its_oxygens_on_Hf": 0.62}, "W": {"effective_coordination_number": 4.52, "oxygen_bond_angstrom": 1.835, "share_of_its_oxygens_on_Si": 0.04, "share_of_its_oxygens_on_Hf": 0.58}}, "Si_O_Si_bridges": 45, "oxygens_on_one_Si": 6, "O_O_bonds": 0}, "structure_from_the_learned_potentials": {"cell_angstrom": [10.5, 10.5, 32.0], "elements": "O O O Si O O Si Si O O O O O O Si O O Si Si O O O Si O O Si Si Si Si O O O Si Si O O O O O O O O O Si O Si O O O O O O Si Si Si O Si O Si O Si O O Si O Si Si O O O O O O O Hf O O O Hf O O O Hf O O O O Hf Hf Hf O Hf Hf Hf O Hf Hf O Hf O Hf Hf O O O Hf Hf O O O O O Hf O O O Hf O O O Hf Hf O Hf O Hf Hf O O O O O O O O O Hf O O O O O O O Sn O O O Sn O O Sn O O O O O O O O Sn O Sn O W O O W O O W O W O O O O O O W W O O O O Sn", "tags": "001010111011001110000110000011110101011110001100110011000111111100001100212122211211121222112121112111212212211112122212222121111112221122221212111111111111111111111111111111111111111111", "positions_angstrom": [[1.993, 1.491, 8.947], [4.124, 2.274, 7.55], [0.306, 10.36, 15.302], [9.264, 4.665, 6.026], [8.564, 8.885, 10.112], [5.684, 2.677, 5.519], [4.827, 9.581, 9.534], [6.654, 1.367, 10.844], [8.097, 1.033, 10.162], [8.797, 4.752, 7.581], [6.896, 7.608, 11.771], [1.089, 5.694, 9.7], [2.145, 7.383, 8.01], [10.11, 0.345, 8.703], [5.322, 4.181, 9.941], [9.666, 8.164, 12.281], [3.806, 3.72, 9.519], [0.971, 0.713, 7.94], [4.201, 2.12, 5.944], [4.209, 0.537, 5.582], [8.827, 8.846, 6.036], [6.964, 1.416, 12.425], [8.678, 10.301, 9.296], [0.707, 1.694, 6.657], [6.186, 9.282, 6.015], [2.077, 8.446, 6.778], [9.853, 7.606, 6.346], [4.667, 9.713, 6.403], [4.189, 0.708, 14.113], [4.238, 7.721, 12.014], [8.732, 6.144, 10.863], [6.448, 4.621, 8.844], [0.854, 7.152, 8.975], [8.923, 4.56, 11.249], [7.365, 2.613, 7.65], [5.97, 2.811, 10.553], [4.688, 10.034, 7.992], [3.417, 9.577, 10.358], [1.259, 6.531, 12.165], [0.749, 8.212, 10.189], [5.512, 0.452, 15.02], [10.065, 7.369, 7.972], [2.804, 2.816, 5.372], [7.881, 3.848, 8.567], [5.715, 0.168, 10.335], [7.813, 2.527, 13.266], [1.689, 9.894, 7.382], [1.978, 3.761, 7.648], [10.446, 4.325, 11.681], [5.256, 5.554, 10.868], [3.549, 8.567, 6.102], [7.71, 10.076, 8.039], [3.411, 9.139, 11.931], [1.246, 5.189, 11.255], [2.926, 2.761, 8.517], [8.186, 3.61, 5.353], [1.425, 3.113, 6.263], [5.41, 8.053, 9.687], [8.441, 7.725, 11.262], [4.195, 10.228, 12.817], [5.463, 7.17, 11.079], [8.022, 3.916, 12.425], [3.122, 2.048, 18.303], [0.728, 8.012, 11.815], [9.304, 6.249, 5.609], [7.235, 2.443, 6.027], [7.643, 9.903, 6.428], [7.726, 0.898, 5.737], [8.689, 3.656, 9.921], [2.454, 4.21, 11.675], [0.268, 4.088, 5.692], [0.856, 7.983, 5.794], [8.246, 4.914, 26.595], [9.039, 7.041, 20.78], [1.702, 3.161, 26.219], [0.906, 2.115, 16.722], [8.244, 1.414, 26.59], [0.23, 10.162, 24.833], [9.617, 8.411, 25.12], [1.831, 9.446, 20.561], [9.286, 8.401, 22.998], [0.228, 3.163, 24.831], [7.992, 7.054, 19.022], [10.113, 3.378, 18.466], [8.969, 4.889, 22.924], [2.953, 10.169, 24.635], [0.349, 5.165, 16.521], [1.702, 10.162, 26.221], [1.703, 6.66, 26.214], [6.953, 6.661, 26.222], [1.862, 3.963, 19.615], [10.44, 8.503, 21.337], [4.369, 8.414, 25.117], [2.686, 10.399, 22.487], [2.997, 8.414, 26.587], [7.949, 10.227, 22.581], [7.865, 6.589, 22.524], [1.216, 6.943, 20.786], [6.949, 3.161, 26.219], [1.517, 7.61, 15.651], [8.345, 2.957, 22.464], [2.826, 0.162, 19.115], [0.554, 1.413, 26.647], [6.628, 3.479, 21.269], [2.997, 4.911, 26.585], [9.616, 1.412, 25.119], [5.297, 4.966, 21.1], [5.805, 8.416, 26.647], [5.478, 3.161, 24.829], [1.022, 1.286, 19.504], [6.87, 1.49, 22.852], [1.668, 1.553, 22.34], [5.374, 1.734, 21.5], [2.955, 6.663, 24.631], [3.999, 8.54, 22.755], [5.481, 6.664, 24.832], [4.364, 1.411, 25.119], [0.556, 4.915, 26.645], [1.082, 2.563, 14.201], [8.204, 10.162, 24.636], [6.952, 10.162, 26.219], [9.614, 4.912, 25.12], [8.247, 8.412, 26.593], [1.913, 3.386, 21.64], [0.556, 8.409, 26.646], [2.438, 6.916, 22.566], [3.257, 6.126, 16.064], [9.357, 1.277, 23.034], [3.826, 0.496, 20.769], [1.367, 8.602, 22.859], [6.519, 6.682, 20.539], [8.203, 6.662, 24.637], [0.231, 6.661, 24.825], [5.804, 4.912, 26.644], [4.262, 1.146, 23.06], [3.98, 3.406, 21.409], [4.368, 4.912, 25.115], [5.803, 1.411, 26.646], [2.95, 3.158, 24.632], [2.995, 1.414, 26.595], [6.096, 5.566, 22.77], [8.2, 3.166, 24.635], [7.097, 8.928, 19.142], [5.483, 10.163, 24.826], [2.499, 9.368, 16.175], [6.825, 10.479, 17.372], [7.81, 5.184, 18.209], [5.073, 4.837, 18.962], [2.617, 3.563, 13.517], [1.854, 9.014, 12.428], [3.996, 10.29, 17.447], [5.375, 8.325, 21.236], [6.358, 7.082, 17.654], [2.805, 4.171, 16.84], [1.774, 9.136, 18.055], [6.375, 10.269, 21.106], [8.265, 1.756, 20.562], [4.048, 2.257, 13.644], [2.83, 5.265, 14.378], [9.222, 1.77, 13.667], [2.529, 7.606, 19.441], [8.841, 1.683, 16.192], [5.433, 8.87, 17.503], [10.216, 3.11, 21.199], [10.365, 1.543, 15.185], [6.804, 8.382, 22.66], [1.895, 5.012, 22.695], [10.405, 6.824, 16.298], [6.289, 3.127, 17.197], [2.843, 0.302, 14.931], [9.936, 2.105, 19.649], [9.0, 0.792, 18.539], [1.836, 3.215, 17.93], [3.836, 6.615, 21.049], [9.622, 7.457, 17.845], [5.168, 5.405, 16.103], [4.349, 8.666, 19.431], [6.07, 1.404, 19.346], [4.112, 8.061, 16.074], [6.115, 4.878, 17.553], [7.434, 0.267, 19.383], [9.002, 9.869, 20.788], [2.67, 6.414, 17.961], [7.006, 2.894, 14.596], [9.228, 6.857, 15.066], [6.811, 1.553, 16.034]]}, "structure_after_r2SCAN": {"cell_angstrom": [10.5, 10.5, 32.0], "elements": "O O O Si O O Si Si O O O O O O Si O O Si Si O O O Si O O Si Si Si Si O O O Si Si O O O O O O O O O Si O Si O O O O O O Si Si Si O Si O Si O Si O O Si O Si Si O O O O O O O Hf O O O Hf O O O Hf O O O O Hf Hf Hf O Hf Hf Hf O Hf Hf O Hf O Hf Hf O O O Hf Hf O O O O O Hf O O O Hf O O O Hf Hf O Hf O Hf Hf O O O O O O O O O Hf O O O O O O O Sn O O O Sn O O Sn O O O O O O O O Sn O Sn O W O O W O O W O W O O O O O O W W O O O O Sn", "tags": "001010111011001110000110000011110101011110001100110011000111111100001100212122211211121222112121112111212212211112122212222121111112221122221212111111111111111111111111111111111111111111", "positions_angstrom": [[1.993, 1.491, 8.947], [4.124, 2.274, 7.55], [0.052, 10.575, 15.593], [9.264, 4.665, 6.026], [8.548, 8.916, 10.115], [5.684, 2.677, 5.519], [4.805, 9.618, 9.542], [6.635, 1.401, 10.847], [8.082, 1.055, 10.172], [8.797, 4.752, 7.581], [6.866, 7.642, 11.776], [1.066, 5.7, 9.722], [2.145, 7.383, 8.01], [10.11, 0.345, 8.703], [5.301, 4.217, 9.946], [9.634, 8.195, 12.275], [3.783, 3.728, 9.54], [0.971, 0.713, 7.94], [4.201, 2.12, 5.944], [4.209, 0.537, 5.582], [8.827, 8.846, 6.036], [6.913, 1.474, 12.437], [8.669, 10.326, 9.296], [0.707, 1.694, 6.657], [6.186, 9.282, 6.015], [2.077, 8.446, 6.778], [9.853, 7.606, 6.346], [4.667, 9.713, 6.403], [3.906, 0.843, 14.152], [4.226, 7.83, 12.037], [8.694, 6.182, 10.85], [6.447, 4.631, 8.854], [0.854, 7.152, 8.975], [8.865, 4.605, 11.256], [7.365, 2.613, 7.65], [5.957, 2.846, 10.554], [4.688, 10.034, 7.992], [3.396, 9.65, 10.368], [1.209, 6.587, 12.174], [0.738, 8.229, 10.174], [5.183, 0.668, 15.143], [10.065, 7.369, 7.972], [2.804, 2.816, 5.372], [7.881, 3.848, 8.567], [5.702, 0.197, 10.344], [7.636, 2.65, 13.299], [1.689, 9.894, 7.382], [1.978, 3.761, 7.648], [10.382, 4.382, 11.727], [5.214, 5.607, 10.86], [3.549, 8.567, 6.102], [7.71, 10.076, 8.039], [3.371, 9.237, 11.947], [1.189, 5.236, 11.288], [2.926, 2.761, 8.517], [8.186, 3.61, 5.353], [1.425, 3.113, 6.263], [5.371, 8.089, 9.696], [8.406, 7.759, 11.257], [4.073, 10.375, 12.85], [5.425, 7.224, 11.092], [7.921, 4.005, 12.426], [2.609, 2.422, 18.573], [0.695, 8.065, 11.8], [9.304, 6.249, 5.609], [7.235, 2.443, 6.027], [7.643, 9.903, 6.428], [7.726, 0.898, 5.737], [8.677, 3.68, 9.936], [2.386, 4.278, 11.803], [0.268, 4.088, 5.692], [0.856, 7.983, 5.794], [7.536, 5.325, 26.802], [8.365, 7.442, 21.028], [0.991, 3.572, 26.426], [0.395, 2.37, 17.001], [7.533, 1.826, 26.798], [-0.48, 10.574, 25.041], [8.906, 8.823, 25.328], [1.205, 9.804, 20.723], [8.599, 8.828, 23.199], [-0.482, 3.575, 25.039], [7.393, 7.447, 19.239], [9.583, 3.746, 18.67], [8.27, 5.295, 23.121], [2.243, 10.58, 24.843], [-0.561, 5.7, 16.509], [0.992, 10.573, 26.429], [0.992, 7.072, 26.422], [6.243, 7.073, 26.43], [1.276, 4.302, 19.931], [9.761, 8.903, 21.534], [3.658, 8.825, 25.325], [2.022, 10.778, 22.69], [2.286, 8.825, 26.795], [7.275, 10.622, 22.788], [7.168, 6.992, 22.749], [0.53, 7.34, 20.987], [6.239, 3.573, 26.427], [1.002, 7.928, 15.828], [7.655, 3.36, 22.663], [2.263, 0.506, 19.286], [-0.157, 1.824, 26.855], [5.954, 3.874, 21.484], [2.286, 5.323, 26.793], [8.906, 1.823, 25.327], [4.625, 5.356, 21.283], [5.095, 8.827, 26.855], [4.768, 3.572, 25.037], [0.421, 1.654, 19.693], [6.192, 1.881, 23.046], [0.977, 1.903, 22.557], [4.692, 2.129, 21.722], [2.245, 7.075, 24.839], [3.324, 8.926, 22.946], [4.771, 7.075, 25.04], [3.653, 1.823, 25.327], [-0.155, 5.326, 26.852], [0.826, 2.784, 14.506], [7.494, 10.574, 24.844], [6.241, 10.574, 26.427], [8.904, 5.324, 25.328], [7.536, 8.823, 26.8], [1.267, 3.767, 21.957], [-0.155, 8.821, 26.853], [1.754, 7.326, 22.76], [2.616, 6.45, 16.285], [8.661, 1.681, 23.232], [3.185, 0.861, 20.981], [0.682, 9.006, 23.058], [5.846, 7.091, 20.729], [7.493, 7.074, 24.844], [-0.48, 7.073, 25.033], [5.094, 5.323, 26.852], [3.576, 1.543, 23.267], [3.317, 3.806, 21.673], [3.657, 5.323, 25.323], [5.092, 1.823, 26.853], [2.239, 3.569, 24.84], [2.285, 1.825, 26.803], [5.39, 5.968, 22.96], [7.49, 3.577, 24.843], [6.443, 9.324, 19.295], [4.772, 10.574, 25.034], [1.977, 9.721, 16.306], [6.254, 10.9, 17.57], [7.248, 5.572, 18.5], [4.545, 5.048, 19.14], [2.344, 3.75, 13.693], [1.808, 9.073, 12.413], [3.435, 10.672, 17.588], [4.708, 8.719, 21.428], [5.786, 7.413, 17.846], [1.991, 4.571, 17.124], [1.22, 9.508, 18.198], [5.732, 10.65, 21.285], [7.621, 2.176, 20.737], [3.751, 2.413, 13.738], [2.4, 5.436, 14.616], [9.041, 1.958, 13.812], [1.86, 7.997, 19.638], [8.443, 1.831, 16.28], [4.86, 9.221, 17.697], [9.58, 3.478, 21.408], [10.051, 1.767, 15.408], [6.103, 8.787, 22.878], [1.21, 5.433, 22.934], [9.771, 7.411, 16.497], [5.92, 3.519, 17.212], [2.533, 0.372, 14.858], [9.325, 2.474, 19.864], [8.375, 1.224, 18.728], [1.236, 3.514, 18.275], [3.162, 7.01, 21.229], [9.052, 7.914, 18.145], [4.518, 5.73, 16.389], [3.715, 9.061, 19.607], [5.424, 1.802, 19.54], [3.555, 8.366, 16.326], [5.594, 5.219, 17.745], [6.792, 0.68, 19.561], [8.345, 10.284, 20.964], [2.043, 6.772, 18.193], [6.731, 3.061, 14.557], [8.574, 7.758, 15.334], [6.422, 1.87, 16.106]]}, "run_times": ["melt and quench of 2 cells with the learned potential PET-MAD, 64 runs (186 atoms): 2,515 to 9,291 s each on 4 vCPUs (AMD EPYC, Intel Xeon).", "r²SCAN relaxation, 127 runs (186 atoms): 167 to 864 s each on 16 vCPUs (AMD EPYC, Intel Xeon).", "HSE06 single point, 4 runs (186 atoms): 613 to 890 s each on 16 vCPUs (AMD EPYC)."]}